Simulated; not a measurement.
{"formula": "ZrAlGe", "space_group": "Cmcm", "property": "plasma frequency and Fermi velocity", "method": {"name": "r²SCAN", "program": "The DFT code and BoltzTraP2 26.3.1", "known_error": "In our tests on 28 metals, its plasma frequencies missed the measured ones by 13% in the median and were mostly too high, most of all in the magnets Fe and FeSn, at 1.7 and 2.6 times the measured."}, "notes": ["BoltzTraP2 interpolated the bands from 791 irreducible k-points. The sums over the Fermi surface are at 300 K, without spin–orbit coupling. The plasma frequency is Drude's, unscreened. All electrons are taken to have one mean free path λ, which isn't calculated. Correlations that make electrons heavier are left out."], "values": {"plasma_frequency_eV": 4.71, "rms_fermi_velocity_1e5_m_per_s": 6.07, "resistivity_times_mean_free_path_1e-16_ohm_m2": 14.3, "lowest_plasma_frequency_eV": 4.21, "highest_plasma_frequency_eV": 5.12, "resistivity_times_mean_free_path_along_best_axis_1e-16_ohm_m2": 11.7, "resistivity_times_mean_free_path_along_worst_axis_1e-16_ohm_m2": 16.7}, "structure": {"cell": {"a": 3.886, "b": 14.631, "c": 3.855}, "sites": [["Zr", "4c", 0, 0.0931, 0.25], ["Al", "4c", 0, 0.7515, 0.25], ["Ge", "4c", 0, 0.4283, 0.25]], "relaxed_in": "r²SCAN", "starting_structure": "a calculated one from the Alexandria database"}, "ground_state": {"method": "r²SCAN", "program": "dft", "energy_above_hull_meV_per_atom": 78, "magnetic_order": "none"}, "notes_on_the_results": {"notes": ["The plasma frequency is 5.12 eV along c, 4.77 along a and 4.21 along b, with a root mean square of 4.71. On their own k-mesh, these sums have 0.42 states per eV and atom at the Fermi level.", "The resistivity times λ is 11.7 × 10⁻¹⁶ Ω m² along c, 15.7 along a and 16.7 along b, with a harmonic mean of 14.3."]}, "run_times": {"this_property": ["r²SCAN single point with band energies (6 atoms, 400 k-points, bands at 132 k-points): 18 s on 4 vCPUs (Intel Xeon).", "r²SCAN single point with band energies, 4 runs (6 atoms, 400 k-points): from 5 s (bands at 308 k-points) to 9 s (bands at 791 k-points) on 16 vCPUs, summing to 30 s.", "BoltzTraP2, band interpolation and Boltzmann transport, 3 runs (6 atoms, 4 bands): from 7 s (132 irreducible k-points) to 8 s (791 irreducible k-points) on 4 vCPUs, summing to 22 s.", "Together these used 11 vCPU-minutes."]}}